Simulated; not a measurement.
{"film": "amorphous Ga–Zn oxide (Ga:Zn = 5:1)", "defect": "two H in an oxygen vacancy", "method": "Plane-wave PAW DFT in VASP 6.6.1, with the potentials In_d, Ga_d_GW, Zn, O and H, at 450 eV, in a periodic amorphous cell of about 72 metal atoms, made self-consistent at the one k-point (¼, ¼, ¼). Each run begins with a rough one in PBEsol, which in a charged cell gives a BRMIX warning, as it starts from neutral atoms. Every run is a single point at a structure that r²SCAN relaxed in our DFT code, in a cell that a learned potential had quenched. A defect's structure is a minimum from a search about one site. It needn't be the lowest there, nor its charge the stable one. The cell has one defect for about 100 O, and a uniform background cancels any charge. Its O are matched to the perfect film's by the least movement, which also names any vacant site, and a distance from the defect is from the nearest of that site and its H. r²SCAN and LAK are meta-GGAs, and HSE06 is a screened hybrid. A quadrupole coupling, as NMR sees it, is C_Q = eQV_zz/h, where V_zz is the largest principal value in size of the electric field gradient at the nucleus, with the atoms at rest and no spin. η is that tensor's asymmetry, from 0 to 1, and near 1 the sign of C_Q means little. Q is 2.85783 for ²H, −25.58 for ¹⁷O, 772 for ¹¹⁵In, 107 for ⁷¹Ga and 122 for ⁶⁷Zn, in mb (Pyykkö, Mol. Phys. 116, 1328, 2018), the last good to 8%. The cores are frozen, so their polarisation is left out. The atoms described are any H, any hydroxyl's O, the nearest metal to any H on metal and, where electrons are trapped, the nearby metal or pair of metals whose spheres gain most s electrons in r²SCAN. Beside an H, those must also match the metals that hold the electrons in our DFT code. If that leaves no O or no metal, the most changed one is added, which is that within 4 Å whose 1s level the defect moves most, up or down. In, Ga and Zn count as bonded to O within 2.65, 2.35 and 2.5 Å, and to H within 2.45, 2.2 and 2.25, and H to O within 1.3.", "film's_making": "The film is modelled by 8 cubic, periodic and stoichiometric cells of 174 atoms, with no surface and no hydrogen of their own. A learned potential cooled each from a melt, at 10 K/ps from 1,900 to 700 K, at no pressure. r²SCAN relaxed the cells to zero pressure, though a cube keeps a shear stress of about 1 GPa, and aged them: it put a vacancy (neutral, and +2) or a proton at each O, or a hydride beside each metal atom, relaxed, undid that and relaxed again, and kept any form that was over 0.04 eV lower with no O–O or metal–metal bond. A wider search can still find lower ones. A sputtered or ALD film isn't made so, and its structure may differ.", "known_errors": "Against PySCF's r²SCAN with all electrons in 11 small molecules, the gradients at In, Ga and Zn were on average 10 to 12% too small with the usual potentials, and 2 to 4% with semicore ones, which free the next s and p shells. With either they were about 4% too small at O, and 3% too large at H. In four cells of amorphous InGaZnO₄, semicore potentials raised In's by 10%, Ga's by 9% and Zn's by 4%. No value here is corrected for that. In five defects' cells with the usual potentials, a cutoff of 600 eV or four k-points moved an element's in r²SCAN by under 1% on average. No larger cell was tried, and no second code has repeated a film.", "lab_check": "Against seven measured couplings of Zn, Ga and O in crystalline oxides and hydroxides, r²SCAN's median miss was 20%, which misses our bar of 15%, LAK's 20% and HSE06's 18%. r²SCAN's were 20 to 26% too small at three Ga, 43% at the one Zn, and up to 17% too large at three O. With semicore potentials, which we tried afterwards, its median miss was 18%. We found none at In or H, or in a film.", "series": "Quadrupole couplings: pairs of H in oxygen vacancies in amorphous Ga–Zn oxide (Ga:Zn = 5:1)", "cell": {"name": "cell 7, site 93", "atoms_with_no_defect": "Ga60 Zn12 O102", "side_Å": 12.86, "film's_density_g/cm³": 5.2}, "charge": "0", "hydrogen_is": "two H on metals", "metals_about_the_vacant_site_in_the_perfect_film": "Ga3", "atoms_within_4_Å_of_the_defect_or_described_below,_by_their_numbers_in_this_cell,_xyz_in_Å": "the vacant site: -0.85 0.34 0.64; H 173: 0.00 0.00 0.00; H 174: -1.68 -0.51 2.66; Ga 11: 0.97 -0.05 1.26; Ga 55: -2.44 0.04 3.99; O 129: -2.51 0.44 0.43; Ga 46: -1.57 1.59 1.61; Ga 8: -1.44 -0.57 -0.87; O 143: 0.28 1.44 2.01; O 113: -0.54 -2.17 -0.57; O 100: -1.10 0.80 -2.08; O 128: -1.96 1.86 3.38; Ga 44: 0.63 1.36 -2.00; O 120: -3.91 -1.16 3.79; O 91: 2.65 0.12 0.54; O 119: 0.85 -1.51 2.33; O 84: 1.67 -0.18 -2.17; O 148: -1.52 -0.83 5.39; O 141: 1.16 2.51 -0.67; O 112: -2.03 -3.32 2.09; Ga 18: -3.32 -2.85 3.25; Zn 69: -0.39 -2.77 1.30; O 82: -1.13 3.27 0.95; Ga 38: 2.94 -0.90 -1.08; Ga 21: 0.76 3.19 1.21; Ga 59: -4.32 0.36 0.09; O 123: -2.83 -1.06 -2.00; O 132: -3.43 1.13 5.35; O 73: -5.26 0.11 1.74; Ga 1: -0.49 2.70 4.20; Ga 15: -1.85 -2.56 5.87; Ga 6: -0.20 -3.42 -1.91; O 145: 2.93 -2.60 -0.41; O 130: -2.73 -3.71 4.76", "about_this_form": ["The film doesn't go back once this defect is undone, so its changes include a lasting rearrangement."], "nuclei": [{"nucleus": "²H of atom 173", "is": "an H on metal", "neighbours_(and_how_many_O_each_metal_has)": "Ga at 1.59 Å (3 O), Ga at 1.78 Å (4 O); nearest O at 2.31 and 2.48 Å", "C_Q_MHz": {"r²SCAN": 0.102, "LAK": 0.105, "HSE06": 0.105}, "η": {"r²SCAN": 0.12, "LAK": 0.12, "HSE06": 0.12}}, {"nucleus": "²H of atom 174", "is": "an H on metal", "neighbours_(and_how_many_O_each_metal_has)": "Ga at 1.62 Å (4 O); nearest O at 2.49 and 2.56 Å", "C_Q_MHz": {"r²SCAN": 0.058, "LAK": 0.061, "HSE06": 0.06}, "η": {"r²SCAN": 0.24, "LAK": 0.25, "HSE06": 0.24}}, {"nucleus": "¹⁷O of atom 129", "is": "the most changed O within 4 Å", "neighbours_(and_how_many_O_each_metal_has)": "Ga at 1.84 Å (4 O), Ga at 1.89 Å (4 O), Ga at 1.96 Å (4 O)", "from_the_defect_Å": 1.68, "in_the_perfect_film": "Ga at 1.78 Å (4 O), Ga at 1.87 Å (5 O), Ga at 2.09 Å (6 O)", "moved_from_there_Å": 1.6, "in_the_perfect_film_in_r²SCAN": {"C_Q_MHz": 5.29, "η": 0.59}, "C_Q_MHz": {"r²SCAN": 7.15, "LAK": 6.76, "HSE06": 7.35}, "η": {"r²SCAN": 0.39, "LAK": 0.39, "HSE06": 0.4}}, {"nucleus": "⁷¹Ga of atom 11", "is": "the nearest metal to an H on metal", "neighbours": "O at 1.81, 1.82 and 1.84 Å; H at 1.59 Å; nearest metal Ga at 3.04 Å", "from_the_defect_Å": 1.59, "in_the_perfect_film": "O at 1.79, 1.82, 1.85 and 1.87 Å; nearest metal Ga at 3.04 Å", "moved_from_there_Å": 0.47, "in_the_perfect_film_in_r²SCAN": {"C_Q_MHz": -16.7, "η": 0.54}, "C_Q_MHz": {"r²SCAN": 13.0, "LAK": 13.0, "HSE06": 13.3}, "η": {"r²SCAN": 0.79, "LAK": 0.79, "HSE06": 0.79}}, {"nucleus": "⁷¹Ga of atom 55", "is": "the nearest metal to an H on metal", "neighbours": "O at 1.89, 1.90, 1.97 and 2.01 Å; H at 1.62 Å; nearest metal Ga at 2.97 Å", "from_the_defect_Å": 1.62, "in_the_perfect_film": "O at 1.77, 1.82, 1.86 and 1.88 Å; nearest metal Ga at 3.09 Å", "moved_from_there_Å": 0.21, "in_the_perfect_film_in_r²SCAN": {"C_Q_MHz": -21.0, "η": 0.76}, "C_Q_MHz": {"r²SCAN": -18.9, "LAK": -18.7, "HSE06": -19.3}, "η": {"r²SCAN": 0.79, "LAK": 0.78, "HSE06": 0.78}}], "other_atoms_within_4_Å": {"columns": "the atom (and its neighbours), its distance from the defect in Å, C_Q in MHz in the perfect film in r²SCAN, the same here in r²SCAN, LAK and HSE06, and η here in r²SCAN", "rows": ["Ga 46 (4 O) 1.74 -14.3 15.5 15.7 16.0 0.53", "Ga 8 (4 O and 1 H, was 4 O) 1.78 13.1 18.5 18.6 19.1 0.56", "O 143 (Ga3) 2.09 5.10 3.24 3.03 3.37 0.47", "O 113 (Ga2Zn) 2.31 5.16 6.32 5.96 6.47 0.33", "O 100 (Ga3) 2.48 6.63 5.13 4.76 5.34 0.28", "O 128 (Ga3) 2.49 6.38 5.51 5.20 5.61 0.53", "Ga 44 (4 O) 2.50 17.5 16.4 16.5 16.8 0.86", "O 120 (Ga3, was Ga2) 2.58 -4.80 4.89 4.59 5.07 0.11", "O 91 (Ga3) 2.71 5.86 5.61 5.27 5.79 0.20", "O 119 (Ga2Zn) 2.74 5.94 6.58 6.19 6.72 0.39", "O 84 (Ga2Zn) 2.75 -5.28 -5.45 -5.23 -5.62 0.79", "O 148 (Ga2Zn) 2.76 5.00 5.52 5.11 5.72 0.79", "O 141 (Ga2Zn) 2.85 -5.11 -4.28 -4.03 4.47 1.00", "O 112 (GaZn2) 2.89 4.74 4.78 4.42 4.95 0.81", "Ga 18 (4 O) 2.92 -19.1 26.7 26.7 27.4 0.47", "Zn 69 (4 O) 2.94 -13.7 -13.3 -13.4 -13.6 0.68", "O 82 (Ga3) 2.96 5.43 5.64 5.24 5.87 0.38", "Ga 38 (4 O) 3.26 -22.9 -21.2 -21.4 -22.1 0.92", "Ga 21 (6 O) 3.33 28.1 22.2 22.5 22.7 0.35", "Ga 59 (4 O, was 5 O) 3.51 24.3 20.8 21.1 21.8 0.23", "O 123 (Ga3) 3.59 5.23 5.48 5.20 5.64 0.27", "O 132 (Ga3) 3.60 5.40 5.47 5.11 5.65 0.44", "O 73 (Ga3) 3.75 5.59 5.00 4.64 5.22 0.17", "Ga 1 (4 O, was 5 O) 3.76 9.3 13.1 13.3 13.8 0.74", "Ga 15 (4 O) 3.81 18.4 16.2 16.1 17.0 0.73", "Ga 6 (4 O) 3.92 -7.9 -7.2 -7.0 -7.4 0.85", "O 145 (Ga3) 3.94 4.91 4.72 4.40 4.91 0.71", "O 130 (Ga2Zn) 3.97 5.55 4.98 4.63 5.14 0.19"]}, "run_times": ["r²SCAN ground state, with core levels and field gradients, in VASP, 2 runs (174 to 175 atoms): 695 to 826 s each on 16 vCPUs (AMD EPYC, Intel Xeon).", "LAK ground state, with core levels and field gradients, in VASP (175 atoms): 670 s on 16 vCPUs (AMD EPYC).", "HSE06 ground state, with core levels and field gradients, in VASP (175 atoms): 4,699 s on 16 vCPUs (AMD EPYC)."]}